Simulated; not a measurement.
{"formula": "Bi5CuS8", "space_group": "C2", "property": "electric field gradients and quadrupole couplings", "method": {"name": "r²SCAN", "program": "dft", "known_error": "In our tests on 74 crystals, 83 quadrupole couplings of various elements lay typically 10% from the measured ones, and within 25% four times in five, though small ones can be far off."}, "notes": ["The gradients are for atoms at rest. Vzz is the tensor's principal value of largest size. A coupling is the size of eQVzz/h, for the isotope's tabulated quadrupole moment Q (Stone, IAEA, INDC(NDS)-0833, 2021, and for Bi arXiv:2503.19488). A site's number counts its element's sites in the structure's order. The gradients are calculated with harder PAW data than usual, which can change the gradients at elements other than Bi by about a tenth.", "Spin–orbit coupling is left out, which can move the gradients at and beside Bi. In our tests it moved some heavy elements' by next to nothing, and Bi's in Bi₂Se₃ by over half.", "The remaining notes are on the crystal's structure and ground state.", "r²SCAN puts Cu's and Ag's filled d levels too high, so such a compound's gap is typically 0.6 to 1.1 eV too narrow, and can close.", "With spin–orbit coupling a gap in r²SCAN is usually too narrow, so it needn't be nearer the real one than the gap without."], "caution": "Some of these results are doubtful; see the notes after them.", "structure": {"cell": {"a": 13.155, "b": 4.054, "c": 14.283, "beta": 114.47}, "sites": [["Bi", "2a", 0, 0, 0], ["Bi", "4c", 0.1561, 0.5033, 0.8447], ["Bi", "4c", 0.2154, 0.5461, 0.3655], ["Cu", "2b", 0, 0.7221, 0.5], ["S", "4c", 0.0061, 0.9959, 0.8052], ["S", "4c", 0.1259, 1.0018, 0.4523], ["S", "4c", 0.1424, 0.5185, 0.6531], ["S", "4c", 0.1631, 0.4933, 0.0681]], "relaxed_in": "r²SCAN", "starting_structure": "a calculated one from the Materials Project"}, "values": {"sites": {"Bi1": {"Vzz_1e21_V_per_m2": -6.04, "asymmetry": 0.33, "Vzz_axis": "at 81° to its shortest bond (to S)", "isotope": "209Bi", "quadrupole_coupling_size_MHz": 61.6, "highest_NQR_line_MHz": 10.2}, "Bi2": {"Vzz_1e21_V_per_m2": -10.8, "asymmetry": 0.65, "Vzz_axis": "towards a neighbouring S", "isotope": "209Bi", "quadrupole_coupling_size_MHz": 110, "highest_NQR_line_MHz": 17.8}, "Bi3": {"Vzz_1e21_V_per_m2": -38.7, "asymmetry": 0.14, "Vzz_axis": "towards a neighbouring S", "isotope": "209Bi", "quadrupole_coupling_size_MHz": 395, "highest_NQR_line_MHz": 65.7}, "Cu": {"Vzz_1e21_V_per_m2": 1.89, "asymmetry": 0.45, "isotope": "63Cu", "quadrupole_coupling_size_MHz": 10.1, "highest_NQR_line_MHz": 5.2}, "S1": {"Vzz_1e21_V_per_m2": -4.31, "asymmetry": 0.85, "isotope": "33S", "quadrupole_coupling_size_MHz": 7.24, "highest_NQR_line_MHz": 4.03}, "S2": {"Vzz_1e21_V_per_m2": 6.1, "asymmetry": 0.44, "isotope": "33S", "quadrupole_coupling_size_MHz": 10.2, "highest_NQR_line_MHz": 5.28}, "S3": {"Vzz_1e21_V_per_m2": -6.37, "asymmetry": 0.66, "isotope": "33S", "quadrupole_coupling_size_MHz": 10.7, "highest_NQR_line_MHz": 5.72}, "S4": {"Vzz_1e21_V_per_m2": -7.49, "asymmetry": 0.08, "isotope": "33S", "quadrupole_coupling_size_MHz": 12.6, "highest_NQR_line_MHz": 6.3}}}, "ground_state": {"method": "r²SCAN", "program": "dft", "energy_above_hull_meV_per_atom": 11, "magnetic_order": "none"}, "notes_on_the_results": {"notes": ["By Löwdin's projections, Bi1's p orbital along the axis of Vzz holds 0.74 electrons, and the two across it 0.71 each on average; Bi2's p orbital along the axis of Vzz holds 0.75 electrons, and the two across it 0.72 each on average; Bi3's p orbital along the axis of Vzz holds 0.81 electrons, and the two across it 0.71 each on average. These counts move charge from anions to cations, so they compare only between sites with like neighbours, and to about 0.03 electron. In our tests an imbalance of under 0.2 electron followed the gradient poorly.", "Where the asymmetry is near 1, Vzz's sign and axis say little."]}, "run_times": {"this_property": ["r²SCAN single point with electric field gradients (14 atoms, 135 k-points, 800 eV cutoff): 27 s on 16 vCPUs (AMD EPYC).", "r²SCAN single point (14 atoms, 135 k-points): 22 s on 16 vCPUs (AMD EPYC).", "Together these used 13 vCPU-minutes."]}}